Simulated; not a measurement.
{"formula": "Cd3Te2S", "space_group": "P3m1", "property": "effective masses", "method": {"name": "r²SCAN+rVV10 without spin–orbit coupling or phonons, as the bare bands' conductivity masses, averaged over each edge's carriers at 300 K", "program": "The DFT code and BoltzTraP2 26.3.1", "known_error": "In our tests against HSE06 with spin–orbit coupling, r²SCAN's mean masses were 8% off for the electrons of 12 semiconductors and 13% off for the holes of nine, which were mostly too light."}, "notes": ["A carrier's mass is the harmonic mean over directions.", "The distance to the next band is the least at one k-point, among the states within 0.1 eV of the edge.", "Spin–orbit coupling on its heavy atoms can change the masses markedly.", "Spin–orbit coupling splits a degenerate valence top, and can make the holes' density-of-states mass lighter.", "The remaining notes are on the crystal's structure and ground state.", "The ground state's two gaps alone don't show whether spin–orbit coupling has inverted the bands.", "Without spin–orbit coupling, a narrow gap in r²SCAN+rVV10 of a compound of Sb, Te, Hg or Tl can be too wide as well as too narrow.", "With spin–orbit coupling a gap in r²SCAN+rVV10 is usually too narrow, unless the bands are inverted, so it needn't be nearer the real one than the gap without."], "structure": {"cell": {"a": 4.449, "c": 10.93}, "sites": [["Cd", "1a", 0, 0, 0], ["Cd", "1b", "1/3", "2/3", 0.356], ["Cd", "1c", "2/3", "1/3", 0.6457], ["Te", "1a", 0, 0, 0.7437], ["Te", "1b", "1/3", "2/3", 0.0977], ["S", "1c", "2/3", "1/3", 0.414]], "relaxed_in": "r²SCAN+rVV10", "starting_structure": "a calculated one from the Alexandria database"}, "values": {"electron_mass_mₑ": 0.12, "electron_masses_by_direction_mₑ": {"in the ab plane": 0.12, "along c": 0.12}, "electron_density_of_states_mass_mₑ": 0.11, "effective_density_of_conduction_states_at_300_K_per_cm3": 9.5e+17, "conduction_bottom_at": "Γ", "distance_to_the_next_conduction_band_eV": 1.74, "hole_mass_mₑ": 0.63, "hole_masses_by_direction_mₑ": {"in the ab plane": 0.45, "along c": 4.0}, "hole_density_of_states_mass_mₑ": 1.4, "effective_density_of_valence_states_at_300_K_per_cm3": 4.3e+19, "valence_top_at": "Γ", "distance_to_the_next_valence_band_eV": 0.0}, "ground_state": {"method": "r²SCAN+rVV10", "program": "dft", "energy_above_hull_meV_per_atom": 45, "magnetic_order": "none"}, "notes_on_the_results": {"notes": ["Two bands meet at the valence top."]}, "run_times": {"this_property": ["r²SCAN+rVV10 single point with band energies, 2 runs (6 atoms, 144 k-points): 22 s (bands at 31 k-points) and 30 s (bands at 71 k-points) on 4 vCPUs (Intel Xeon).", "r²SCAN+rVV10 single point with band energies, 4 runs (6 atoms, 144 k-points): from 12 s (bands at 138 k-points) to 25 s (bands at 190 k-points) on 16 vCPUs (AMD EPYC), summing to 70 s.", "BoltzTraP2, band interpolation and Boltzmann transport (6 atoms, 5 bands, 410 irreducible k-points): 12 s on 4 vCPUs (AMD EPYC).", "Together these used 23 vCPU-minutes."]}}